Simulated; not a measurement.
{"formula": "Na2ZnSn2S6", "space_group": "Fdd2", "property": "spin–orbit splittings at the band edges", "method": {"name": "r²SCAN with spin–orbit coupling", "program": "dft", "known_error": "In our tests on 11 semiconductors with no atom heavier than tellurium, r²SCAN's split-off energies were typically 5% under the measured ones (in Carrier and Wei, arXiv:cond-mat/0403409), while its gaps are usually too narrow, and its spin splittings have had only one test against measurement (Sakano et al., arXiv:1205.3005)."}, "notes": ["The bands, and so the gap, were made self-consistent with spin–orbit coupling, with no atom moved.", "The remaining notes are on the crystal's structure and ground state.", "The gap in r²SCAN+rVV10 is typically 20 to 30% too narrow, by our tests."], "caution": "Some of these results are doubtful; see the notes after them.", "structure": {"cell": {"a": 13.008, "b": 23.448, "c": 7.241}, "sites": [["Na", "16b", 0.0785, 0.2005, 0], ["Zn", "8a", 0, 0, 0.2376], ["Sn", "16b", 0.1225, 0.1111, 0.5143], ["S", "16b", 0.0372, 0.4208, 0.5545], ["S", "16b", 0.0547, 0.3629, 0.0762], ["S", "16b", 0.1044, 0.2648, 0.6724]], "relaxed_in": "r²SCAN+rVV10", "starting_structure": "a measured one from the Crystallography Open Database"}, "values": {"r²SCAN_gap_without_the_coupling_eV": 2.21, "r²SCAN_gap_with_the_coupling_eV": 2.21, "valence_top_at": "Γ", "conduction_bottom_at": "Γ", "valence_spin_splitting_meV": 2, "valence_spin_splitting_coefficient_α_eV_Å": 0.08, "conduction_spin_splitting_meV": 0, "conduction_spin_splitting_coefficient_α_eV_Å": "under 0.05"}, "measured": ["Measured: band gap 2.71 eV (orthorhombic)."], "ground_state": {"method": "r²SCAN+rVV10", "program": "dft", "energy_above_hull_meV_per_atom": 45, "magnetic_order": "none"}, "notes_on_the_results": {"notes": ["Without the coupling, the valence edge at Γ has three levels within 79 meV. With it, the second pair of levels there lies 64 meV lower than the first, and the third 104 meV lower. The closest fit to one threefold level has a split-off energy of 50 meV. That doesn't count as a value, since without the coupling another level lies only 91 meV beyond them, and may be among those pairs.", "Without the coupling, the conduction edge isn't a threefold level that lies clear of the other bands, so it gets no split-off energy.", "Spins at the valence edge: the band's two branches lie 1.7 meV apart. The edge lies 0.045 Å⁻¹ from Γ, where time reversal makes them meet, and under 1 meV higher than the band there. Near Γ they part by 2αk, with a linear coefficient α of 0.08 eV Å along [1 0 0] and next to nothing across it. The edge was found in a direction in which α is under 0.05 eV Å. The spins keep mostly to one axis, along [0 1 0]. Their component along it makes up 93% of their squared length, with each direction of k weighted by its splitting squared. Rashba's pattern makes up 25% of the spins' squared length, with the same weights.", "Spins at the conduction edge: the band's two branches lie within 1 meV of each other. Near Γ they have no splitting that is linear in k, or one with a coefficient under 0.05 eV Å. The fit gives about 0.024, which is too small to be resolved here."]}, "run_times": {"this_property": ["r²SCAN single point (22 atoms, 20 k-points): 13 s on 4 vCPUs (AMD EPYC).", "r²SCAN single point (22 atoms, 75 k-points): 10 s on 16 vCPUs (AMD EPYC).", "r²SCAN single point with band energies (22 atoms, 20 k-points, bands at 27 k-points): 9 s on 16 vCPUs (AMD EPYC).", "r²SCAN single point with band energies, 2 runs (22 atoms, 20 k-points): 16 s (bands at 7 k-points) and 18 s (bands at 8 k-points) on 4 vCPUs (AMD EPYC).", "r²SCAN+SOC single point with band energies (22 atoms, 20 k-points, with a search for the band edges over many further k-points): 93 s on 16 vCPUs (AMD EPYC).", "Together these used 33 vCPU-minutes."]}}